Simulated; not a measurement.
{"material": "amorphous SiO₂/largely crystalline HfO₂ with an oxide layer of Gd, at 10.9×10¹⁴ cations/cm²", "family": "thinner and thicker dipole layers between amorphous silica and largely crystalline hafnia", "design": {"dopant": "Gd", "codopant": null, "share": 50, "cations": 12}, "added_cations_1e14_per_cm2": {"Gd": 10.88}, "method": "Learned potentials made this structure. NEP89 quenched the two films, and PET-MAD relaxed them, and then, with every mass set to 25 u, melted the middle of the stack at 5000 K, held it at 3200 K for 4.5 ps, cooled it to 1400 K in 9 ps and then to 100 K, and relaxed it. r²SCAN in VASP at 420 eV (PAW, Γ point, dipole correction) then relaxed it for up to 12 steps, towards 0.12 eV/Å. Atoms tagged 0 stayed where the potentials put them, and those tagged 2 moved as one body. A threshold shift is the vacuum step of a blank, which is the same stack with a layer of HfO₂, less this stack's. The learned potential is poor for open 4f shells, so it melted Y in place of Gd, and only the DFT relaxation tells the two apart. There Gd is trivalent, with its 4f electrons held in the core, so their levels are left out of the gap. Our DFT code has no PAW file of Eu, Gd or Yb with 4f in the core, so VASP calculated these cells. The undoped ones are our DFT code's. The blank's layer has as many cations as this one. What HSE06 adds to the blank is taken from a blank with eight. No cell was tested for whether bonds still join the silica to the hafnia.", "check_against_measurements": "At this dose the method failed its check. With La, Al and Y, mean shifts from the blank were 0.37 V off, where predicting no shift gives 0.29, though the three came out in the measured order. From the stack with no layer, which wasn't the check's zero, they were 0.20 V off. The measured values were interpolated or scaled from other doses, and the other elements and quantities are unchecked at this one. Measured with Gd alone, in other stacks: about −0.35 V from a cap of unknown dose, though +0.11 V without the gate's silicon overlayer (Caraveo-Frescas et al., Applied Physics Letters, 2012).", "limits": "There is no silicon channel, gate metal or fixed charge, and the layer was put at the interface by hand. The potentials have no explicit long-range electrostatics. PET-MAD's energies favour large dipoles more than r²SCAN's do, so it probably exaggerates differences between layers. The slab's free faces can set its gap. The melt's height is fixed by an assumed volume for each oxide, which the added thickness mostly repeats.", "note": "This is one small glass. Its step scatters from glass to glass by 0.6 to 1.2 V, depending on the layer, so only the mean of many is a prediction. A state's shares are of its weight inside VASP's PAW spheres, and another division would give other shares.", "zero_of_the_shifts": "The blank only adds HfO₂ to HfO₂, which should shift nothing, yet its vacuum step lies 0.41 ± 0.05 V from that of the stack with no layer, for an unknown cause. So the zero of these shifts is unsure by about that much, and those from the blank were mostly more negative than the measured ones.", "threshold_shift_of_all_cells_V": {"mean": -0.701, "standard_error": 0.078, "cells": 128, "mean_from_the_stack_with_no_layer": -0.291}, "r2SCAN": {"vacuum_step_hafnia_less_silica_eV": 0.613, "slab_gap_eV": 2.97, "highest_filled_state_shares": {"O": 0.95, "Si": 0.0, "Hf": 0.05, "Gd": 0.0}, "lowest_empty_state_shares": {"O": 0.25, "Si": 0.1, "Hf": 0.01, "Gd": 0.65}, "threshold_shift_V": -1.755, "largest_force_left_eV_per_angstrom": 0.169, "dopants": {"Gd": {"effective_coordination_number": 4.92, "oxygen_bond_angstrom": 2.291, "share_of_its_oxygens_on_Si": 0.41, "share_of_its_oxygens_on_Hf": 0.56}}, "Si_O_Si_bridges": 40, "oxygens_on_one_Si": 16, "O_O_bonds": 0}, "structure_from_the_learned_potentials": {"cell_angstrom": [10.5, 10.5, 31.0], "elements": "O O O O O O Si O Si Si Si O O O O O Si Si Si O O O O O O Si Si Si O O O Si O O O O Si O O O O Si O O O O Si Si O O Si Si O O Si O O O O O Si Si Si Si O O O Si O O O Si O O Hf O O Hf O Hf O O O Hf O Hf O O O O Hf O Hf Hf Hf Hf O O O O O O Hf O O O Hf O Hf O O O O Hf O O Hf Hf O O O Hf O O Hf O Hf O O O Hf Hf O O O Hf Hf O O O O Hf O O Gd O O Gd Gd Gd Gd O O Gd O O Gd Gd O Gd O O O O O O O O Gd O Gd O Gd O", "tags": "101110011011010001010010011000100001011110010000100011110011111001010101211122122221221112212111211211222111121122221212211221122111221221112221111111111111111111111111111111", "positions_angstrom": [[7.832, 2.408, 10.162], [5.072, 6.774, 6.583], [4.786, 7.004, 9.989], [8.415, 5.598, 12.352], [2.35, 8.426, 11.459], [7.881, 7.636, 6.246], [1.552, 8.604, 6.588], [6.4, 8.64, 11.095], [4.163, 5.507, 9.892], [4.148, 9.952, 6.421], [4.736, 1.94, 15.906], [4.348, 9.529, 12.601], [2.979, 3.093, 6.49], [5.616, 2.532, 12.773], [3.766, 5.393, 8.313], [9.77, 1.144, 8.678], [4.413, 2.364, 6.722], [5.933, 9.106, 12.602], [8.202, 1.289, 9.081], [5.067, 4.301, 10.415], [1.189, 4.68, 8.072], [5.832, 3.13, 6.414], [9.418, 10.092, 12.171], [2.469, 7.542, 7.453], [9.342, 5.638, 5.525], [1.896, 6.862, 11.212], [3.034, 9.921, 11.713], [9.357, 4.074, 5.971], [6.7, 7.83, 8.437], [0.802, 9.751, 7.452], [3.004, 5.67, 11.034], [0.252, 5.694, 8.933], [4.373, 0.968, 5.873], [9.897, 6.681, 7.933], [2.63, 5.498, 5.99], [7.228, 6.176, 10.29], [3.447, 0.871, 8.875], [8.192, 2.054, 13.564], [0.325, 9.85, 10.026], [6.023, 1.314, 15.098], [1.127, 6.76, 9.804], [7.42, 2.819, 6.694], [1.883, 1.278, 8.692], [6.745, 4.17, 17.618], [0.444, 3.66, 5.884], [4.423, 2.023, 8.31], [1.805, 4.212, 6.615], [0.62, 0.262, 8.691], [4.972, 3.578, 15.742], [3.784, 10.035, 8.013], [9.432, 7.019, 6.392], [6.34, 7.835, 6.86], [8.752, 3.64, 19.685], [9.669, 5.213, 10.075], [6.297, 7.502, 9.951], [1.043, 6.257, 12.482], [8.34, 2.939, 5.285], [7.462, 1.465, 7.627], [1.06, 3.409, 12.793], [3.58, 0.324, 10.426], [6.313, 4.493, 16.098], [8.753, 6.292, 10.921], [1.164, 4.929, 13.47], [3.541, 6.37, 7.038], [8.438, 3.956, 7.37], [8.141, 10.265, 9.806], [2.795, 9.296, 5.716], [6.644, 1.52, 13.573], [5.598, 9.187, 6.296], [9.165, 7.853, 10.784], [0.24, 7.899, 5.849], [9.326, 9.504, 10.69], [7.809, 3.076, 23.696], [1.475, 8.331, 21.428], [6.377, 7.725, 17.186], [8.812, 1.023, 19.424], [7.808, 10.078, 23.697], [3.97, 1.323, 24.194], [6.29, 2.276, 20.548], [1.304, 6.572, 25.289], [7.852, 1.325, 25.654], [10.336, 6.574, 23.895], [10.336, 3.074, 23.897], [10.404, 7.487, 20.416], [2.599, 4.822, 25.665], [1.305, 3.072, 25.289], [1.347, 2.059, 18.07], [3.828, 1.373, 22.053], [8.896, 1.415, 22.082], [7.852, 4.824, 25.652], [6.559, 3.071, 25.283], [2.377, 9.981, 17.754], [9.222, 4.823, 24.181], [2.765, 6.613, 21.518], [10.48, 0.375, 18.772], [5.286, 8.568, 20.304], [0.158, 1.322, 25.709], [8.983, 4.847, 22.121], [3.421, 3.046, 19.702], [5.412, 1.321, 25.715], [3.535, 7.314, 19.713], [1.263, 5.754, 20.48], [1.305, 10.071, 25.289], [0.158, 4.823, 25.711], [2.558, 6.576, 23.708], [6.176, 7.276, 19.023], [8.011, 3.13, 21.454], [8.135, 6.615, 16.9], [2.617, 7.917, 18.014], [10.335, 10.072, 23.898], [7.036, 9.56, 16.964], [9.891, 9.29, 19.825], [5.083, 10.072, 23.902], [6.559, 6.571, 25.283], [2.599, 1.326, 25.666], [5.412, 8.321, 25.714], [3.03, 1.181, 18.864], [9.222, 1.323, 24.182], [10.302, 9.991, 16.936], [2.557, 3.077, 23.706], [7.81, 6.576, 23.696], [7.571, 6.318, 21.669], [8.362, 1.672, 16.715], [2.6, 8.324, 25.663], [3.971, 8.322, 24.192], [9.173, 7.999, 22.004], [8.393, 5.077, 18.438], [5.412, 4.822, 25.714], [7.851, 8.324, 25.651], [6.42, 4.651, 21.495], [2.638, 10.083, 21.6], [4.646, 3.131, 21.326], [0.158, 8.321, 25.711], [5.083, 3.072, 23.902], [3.917, 8.398, 22.035], [6.559, 10.071, 25.284], [9.223, 8.322, 24.181], [3.788, 4.911, 21.989], [1.509, 0.589, 20.244], [4.351, 7.919, 16.899], [5.083, 6.571, 23.9], [3.97, 4.822, 24.193], [2.557, 10.078, 23.707], [6.548, 10.017, 19.814], [1.539, 4.349, 18.705], [2.74, 4.806, 14.003], [6.706, 10.487, 13.019], [3.52, 6.334, 15.533], [8.216, 9.971, 21.257], [6.893, 3.865, 11.331], [10.427, 6.911, 16.356], [4.673, 1.478, 17.454], [6.577, 8.072, 21.674], [9.401, 3.09, 15.625], [3.357, 1.593, 15.096], [0.683, 7.439, 18.406], [3.241, 2.687, 13.206], [6.939, 1.202, 18.455], [2.524, 5.738, 17.314], [10.378, 1.37, 12.701], [9.197, 8.108, 14.941], [6.279, 7.934, 13.642], [5.784, 6.026, 15.781], [0.07, 1.188, 14.788], [8.67, 6.437, 19.889], [2.143, 0.534, 12.561], [10.091, 4.669, 17.424], [1.879, 7.988, 15.809], [8.586, 10.208, 15.597], [7.582, 4.349, 15.094], [1.608, 10.272, 15.737], [0.101, 5.134, 14.685], [7.851, 6.574, 14.309], [3.876, 10.13, 19.976]]}, "structure_after_r2SCAN": {"cell_angstrom": [10.5, 10.5, 31.0], "elements": "O O O O O O Si O Si Si Si O O O O O Si Si Si O O O O O O Si Si Si O O O Si O O O O Si O O O O Si O O O O Si Si O O Si Si O O Si O O O O O Si Si Si Si O O O Si O O O Si O O Hf O O Hf O Hf O O O Hf O Hf O O O O Hf O Hf Hf Hf Hf O O O O O O Hf O O O Hf O Hf O O O O Hf O O Hf Hf O O O Hf O O Hf O Hf O O O Hf Hf O O O Hf Hf O O O O Hf O O Gd O O Gd Gd Gd Gd O O Gd O O Gd Gd O Gd O O O O O O O O Gd O Gd O Gd O", "tags": "101110011011010001010010011000100001011110010000100011110011111001010101211122122221221112212111211211222111121122221212211221122111221221112221111111111111111111111111111111", "positions_angstrom": [[7.887, 2.459, 10.102], [5.072, 6.774, 6.583], [4.805, 6.987, 9.978], [8.5, 5.592, 12.308], [2.412, 8.483, 11.344], [7.881, 7.636, 6.246], [1.552, 8.604, 6.588], [6.39, 8.678, 11.033], [4.185, 5.491, 9.896], [4.148, 9.952, 6.421], [4.905, 2.058, 15.712], [4.366, 9.543, 12.586], [2.979, 3.093, 6.49], [5.521, 2.481, 12.596], [3.766, 5.393, 8.313], [9.77, 1.144, 8.678], [4.413, 2.364, 6.722], [5.949, 9.114, 12.553], [8.202, 1.289, 9.081], [5.074, 4.296, 10.45], [1.189, 4.68, 8.072], [5.832, 3.13, 6.414], [9.456, 10.145, 12.186], [2.469, 7.542, 7.453], [9.342, 5.638, 5.525], [1.925, 6.937, 11.125], [3.061, 9.963, 11.701], [9.357, 4.074, 5.971], [6.7, 7.83, 8.437], [0.802, 9.751, 7.452], [2.986, 5.696, 10.974], [0.252, 5.694, 8.933], [4.373, 0.968, 5.873], [9.897, 6.681, 7.933], [2.63, 5.498, 5.99], [7.26, 6.202, 10.283], [3.447, 0.871, 8.875], [8.084, 2.238, 13.054], [0.329, 9.86, 10.022], [6.176, 1.39, 14.914], [1.127, 6.805, 9.736], [7.42, 2.819, 6.694], [1.883, 1.278, 8.692], [6.956, 4.262, 17.48], [0.444, 3.66, 5.884], [4.423, 2.023, 8.31], [1.805, 4.212, 6.615], [0.62, 0.262, 8.691], [5.179, 3.681, 15.552], [3.784, 10.035, 8.013], [9.432, 7.019, 6.392], [6.34, 7.835, 6.86], [8.947, 3.787, 19.412], [9.687, 5.21, 10.06], [6.305, 7.5, 9.948], [1.07, 6.404, 12.403], [8.34, 2.939, 5.285], [7.462, 1.465, 7.627], [1.072, 3.583, 12.565], [3.613, 0.376, 10.421], [6.523, 4.563, 15.954], [8.788, 6.316, 10.899], [1.236, 5.042, 13.33], [3.541, 6.37, 7.038], [8.438, 3.956, 7.37], [8.152, 10.28, 9.819], [2.795, 9.296, 5.716], [6.638, 1.54, 13.347], [5.598, 9.187, 6.296], [9.178, 7.883, 10.787], [0.24, 7.899, 5.849], [9.34, 9.532, 10.722], [8.13, 3.296, 23.404], [1.776, 8.542, 21.178], [6.585, 7.832, 16.97], [9.082, 1.183, 19.174], [8.129, 10.297, 23.405], [4.291, 1.542, 23.902], [6.568, 2.486, 20.386], [1.626, 6.792, 24.997], [8.173, 1.544, 25.362], [10.658, 6.794, 23.603], [10.657, 3.293, 23.605], [10.708, 7.69, 20.202], [2.92, 5.042, 25.373], [1.626, 3.292, 24.997], [1.548, 2.243, 17.796], [4.118, 1.565, 21.762], [9.219, 1.653, 21.806], [8.173, 5.044, 25.36], [6.88, 3.291, 24.991], [2.59, 10.18, 17.461], [9.543, 5.043, 23.889], [3.075, 6.837, 21.272], [10.731, 0.546, 18.507], [5.568, 8.776, 20.041], [0.48, 1.542, 25.417], [9.284, 5.068, 21.832], [3.69, 3.204, 19.444], [5.733, 1.541, 25.423], [3.815, 7.51, 19.449], [1.55, 5.977, 20.301], [1.626, 10.291, 24.997], [0.479, 5.043, 25.419], [2.879, 6.795, 23.416], [6.455, 7.421, 18.814], [8.295, 3.359, 21.239], [8.338, 6.711, 16.671], [2.895, 8.142, 17.78], [10.656, 10.292, 23.606], [7.238, 9.619, 16.68], [10.196, 9.467, 19.56], [5.404, 10.292, 23.61], [6.88, 6.791, 24.99], [2.92, 1.545, 25.374], [5.733, 8.541, 25.422], [3.233, 1.354, 18.616], [9.543, 1.542, 23.89], [10.515, 10.176, 16.67], [2.878, 3.296, 23.414], [8.13, 6.796, 23.404], [7.861, 6.551, 21.413], [8.523, 1.813, 16.495], [2.921, 8.544, 25.371], [4.292, 8.542, 23.9], [9.473, 8.21, 21.745], [8.597, 5.286, 18.27], [5.733, 5.042, 25.422], [8.172, 8.543, 25.359], [6.727, 4.907, 21.201], [2.914, 10.283, 21.329], [4.894, 3.332, 21.079], [0.479, 8.541, 25.419], [5.404, 3.292, 23.61], [4.219, 8.623, 21.754], [6.88, 10.291, 24.992], [9.544, 8.542, 23.889], [4.091, 5.131, 21.701], [1.759, 0.777, 19.987], [4.596, 8.076, 16.674], [5.404, 6.791, 23.608], [4.291, 5.042, 23.901], [2.878, 10.298, 23.415], [6.775, 10.233, 19.522], [1.806, 4.578, 18.528], [2.812, 4.883, 13.834], [6.751, 10.487, 12.892], [3.752, 6.516, 15.259], [8.488, 10.192, 20.984], [6.984, 3.857, 11.403], [10.681, 7.098, 16.188], [4.867, 1.614, 17.254], [6.867, 8.296, 21.394], [9.725, 3.286, 15.648], [3.508, 1.735, 14.92], [0.997, 7.629, 18.21], [3.269, 2.774, 12.994], [7.158, 1.555, 18.295], [2.747, 5.952, 17.059], [10.28, 1.62, 12.464], [9.411, 8.239, 14.74], [6.312, 7.921, 13.555], [6.001, 6.098, 15.642], [0.116, 1.431, 14.526], [8.985, 6.642, 19.648], [2.155, 0.55, 12.538], [10.32, 4.896, 17.303], [2.134, 8.173, 15.548], [8.744, 10.349, 15.348], [7.801, 4.392, 14.965], [1.799, 10.431, 15.403], [0.213, 5.272, 14.563], [8.048, 6.652, 14.248], [4.098, 10.294, 19.669]]}, "run_times": ["melt and quench of 2 cells with the learned potential PET-MAD, 64 runs (174 atoms): 2,160 to 6,438 s each on 4 vCPUs (AMD EPYC, Intel Xeon).", "r²SCAN relaxation in VASP, 128 runs (174 atoms): 1,332 to 7,507 s each on 16 vCPUs (AMD EPYC, Intel Xeon).", "HSE06 single point in VASP, 4 runs (174 atoms): 1,498 to 1,744 s each on 16 vCPUs (AMD EPYC)."]}